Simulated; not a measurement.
{"formula": "Sr2BN2F", "space_group": "Pnma", "property": "Seebeck coefficient against doping and temperature", "of": {"carriers": "electrons"}, "method": {"name": "Boltzmann equation at a constant relaxation time, on HSE06's bands with spin–orbit coupling, as our own script fitted them to its levels and r²SCAN's", "program": "The DFT code and BoltzTraP2 26.3.1", "known_error": "In our only tests with gaps over 1 eV in r²SCAN, on three oxides and TiCoSb, whose gaps reach 2.2 eV, it fell short of all 14 measured coefficients, typically by a third. Our checks add no k-points between the lines that a note describes, so a value can occasionally be off by several times what they show, above all where many bands cross near an edge, as in a supercell."}, "notes": ["Each mass is that of one parabolic band with as many electrons and the same conductivity or Seebeck coefficient.", "The values without an axis are for grains of all orientations side by side.", "While one sign of carrier conducts, the coefficient depends on how the relaxation time changes with energy, and not on its length. The second set of values has scattering in proportion to the density of states, which in doped crystals missed measurements by more, nearly always falling short, and sometimes had the wrong sign.", "Doping only moves the Fermi level in the static crystal's bands, which is crude at 10²¹ per cm³. Phonon drag and polarons are left out, and whether the crystal can be so doped or so heated isn't calculated.", "The remaining notes are on the crystal's structure and ground state.", "The gap in r²SCAN is typically 20 to 30% too narrow, by our tests."], "caution": "Some of these results are doubtful; see the notes after them.", "structure": {"cell": {"a": 9.865, "b": 3.908, "c": 10.197}, "sites": [["Sr", "4c", 0.0262, 0.25, 0.1616], ["Sr", "4c", 0.1767, 0.25, 0.5201], ["B", "4c", 0.2289, 0.25, 0.8276], ["N", "4c", 0.1472, 0.25, 0.9337], ["N", "4c", 0.3173, 0.25, 0.7293], ["F", "4c", 0.4538, 0.25, 0.1005]], "relaxed_in": "r²SCAN", "starting_structure": "a measured one from the Crystallography Open Database"}, "values": {"net_doping_per_cm3": [1e+18, 1e+19, 1e+20, 1e+21], "seebeck_coefficient_microvolt_per_K": {"300 K": [-392, -203, -63, null], "600 K": [-483, -288, -117, null], "900 K": [-541, -344, -165, null]}, "seebeck_coefficient_with_scattering_by_density_of_states_microvolt_per_K": {"300 K": [-348, -162, -40, null], "600 K": [-435, -241, -79, null], "900 K": [-485, -289, -110, null]}, "seebeck_coefficient_by_axis_microvolt_per_K": {"a": {"300 K": [-393, -203, -62, null], "600 K": [-483, -288, -118, null], "900 K": [-542, -345, -167, null]}, "b": {"300 K": [-392, -203, -63, null], "600 K": [-483, -288, -116, null], "900 K": [-539, -343, -163, null]}, "c": {"300 K": [null, null, -63, null], "600 K": [-483, -288, -118, null], "900 K": [-542, -345, -166, null]}}, "conductivity_over_relaxation_time_1e18_per_ohm_m_s": {"300 K": [0.061, 0.61, 5.8, null], "600 K": [0.059, 0.59, 5.7, null], "900 K": [0.057, 0.57, 5.5, null]}, "conductivity_over_relaxation_time_by_axis_1e18_per_ohm_m_s": {"a": {"300 K": [0.054, 0.54, 5.1, null], "600 K": [0.052, 0.52, 5.0, null], "900 K": [0.05, 0.5, 4.9, null]}, "b": {"300 K": [0.07, 0.7, 6.7, null], "600 K": [0.068, 0.68, 6.5, null], "900 K": [0.066, 0.65, 6.3, null]}, "c": {"300 K": [null, null, 5.6, null], "600 K": [0.057, 0.57, 5.5, null], "900 K": [0.055, 0.55, 5.3, null]}}, "fermi_level_above_the_conduction_band_bottom_eV": {"300 K": [-0.05, 0.02, 0.16, null], "600 K": [-0.16, -0.04, 0.15, null], "900 K": [-0.29, -0.11, 0.12, null]}, "conductivity_mass_in_electron_masses": {"300 K": [0.46, 0.46, 0.49, null], "600 K": [0.48, 0.48, 0.5, null], "900 K": [0.49, 0.5, 0.51, null]}, "seebeck_mass_in_electron_masses": {"300 K": [0.46, 0.46, 0.46, null], "600 K": [0.46, 0.46, 0.47, null], "900 K": [0.48, 0.48, 0.51, null]}, "highest_power_factor_over_relaxation_time_1e10_W_per_m_K2_s": {"300 K": 3.4, "600 K": 13, "900 K": 26}, "doping_at_that_power_factor_per_cm3": {"300 K": 6e+20, "600 K": 7e+20, "900 K": 8e+20}, "seebeck_coefficient_at_that_power_factor_microvolt_per_K": {"300 K": -33, "600 K": -63, "900 K": -86}, "with_a_coefficient_of_at_least_100_microvolt_per_K": {"highest_power_factor_over_relaxation_time_1e10_W_per_m_K2_s": {"300 K": 2.8, "600 K": 7.8, "900 K": 20}, "doping_at_that_power_factor_per_cm3": {"300 K": 3e+19, "600 K": 8e+19, "900 K": 4e+20}, "seebeck_coefficient_at_that_power_factor_microvolt_per_K": {"300 K": -129, "600 K": -131, "900 K": -101}}, "gap_of_these_bands_eV": 3.74}, "ground_state": {"method": "r²SCAN", "program": "dft", "energy_above_hull_meV_per_atom": 0, "magnetic_order": "none"}, "notes_on_the_results": {"notes": ["The bands are r²SCAN's, corrected by a fit to HSE06's own levels at 38 k-points. Near the edges the fit misses a point that is left out of it by about 1 meV, on average.", "The bands have a gap of 3.74 eV, against a gap of 3.06 eV in r²SCAN with spin–orbit coupling.", "Within 0.3 eV of their bottom, the conduction bands have minima at Γ (one valley).", "The sums count the calculated bands' states within 1.2 eV of the band edges, with BoltzTraP2's limit on the Fermi function's argument (fd._FD_XMAX) set to 60. For the second set, our script finds the mean squared velocity at each energy in bins of 0.005 meV, on up to eight randomly shifted k-meshes.", "BoltzTraP2 interpolated the bands from 219 k-points that symmetry leaves distinct, and misses further points near the edges by about 1 meV. The crystal's lattice planes lie up to 10.2 Å apart, so each k-point near a band edge was put on a line of 12 across the zone, at right angles to those planes. As a check, the sums were repeated with lines of half as many, and with a Fourier series that is smoother from one line to the next, each time with other random shifts. That changes the given tables of Seebeck coefficients and conductivities by 5% or less, with a coefficient's size taken as at least 86 μV/K and at most 500. Any that it changes by over 5%, or doesn't give, is null, as is an axis's coefficient wherever its conductivity is. So is any mass or power factor that rests on one, or itself changes by over 10%, or whose best doping isn't settled.", "A Seebeck coefficient is also null where the Fermi level would lie over 0.5 eV beyond the gap, which wasn't calculated.", "The highest power factor is sought among the dopings of 10¹⁷ to 10²¹ per cm³ that give the coefficient the carriers' own sign, and leave the Fermi level within 0.5 eV of the gap. At 300, 600 and 900 K it is still rising at one of those limits. At 300, 600 and 900 K its coefficient is under 100 μV/K in size, so the carriers' own conduction of heat would leave a poor thermoelectric."]}, "run_times": {"this_property": ["r²SCAN+SOC single point with band energies, 6 runs (24 atoms, 24 k-points): from 19 s (bands at 8 k-points) to 2.1 min (bands at 71 k-points) on 16 vCPUs, summing to 5.5 min.", "Gaussian-process model of a hybrid's correction to the bands, 3 runs: 1 s each on 4 vCPUs (Intel Xeon), summing to 3 s.", "HSE06+SOC single point with band energies, 3 runs (24 atoms, 12 k-points, light settings): from 1.8 min (bands at 9 k-points) to 2.9 min (bands at 12 k-points) on 32 vCPUs (AMD EPYC), summing to 6.5 min.", "BoltzTraP2, band interpolation and Boltzmann transport, 3 runs (24 atoms, 12 bands): from 8 s (155 irreducible k-points) to 13 s (219 irreducible k-points) on 4 vCPUs (AMD EPYC), summing to 33 s.", "BoltzTraP2, band interpolation and search for valleys (24 atoms, 12 bands, 82 irreducible k-points): 3 s on 4 vCPUs (AMD EPYC).", "Together these used 5.0 vCPU-hours."]}}